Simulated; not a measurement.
{"formula": "Mg3Sb2", "space_group": "P-3m1", "property": "relaxed structure and ground state", "method": {"name": "r²SCAN+D3", "program": "dft", "in_general": "The crystal is relaxed with density functional theory in a plane-wave PAW code, using r²SCAN+D3, with spin. That is r²SCAN, a meta-GGA functional, with the D3(BJ) correction for dispersion forces. DFT starts from a learned potential's guess (PET-MAD or PET-OMat) where that lies near the starting structure, and from the starting structure too where the guess goes far. A few collinear magnetic orders are tried wherever a moment survives, and the relaxation keeps the starting symmetry unless such an order lowers it. All this is at 0 K, for perfectly ordered crystals, without zero-point energy, spin–orbit coupling or a Hubbard U. D3 adds an attraction between pairs of atoms, whose strength goes by their elements and their numbers of neighbours. It is used with Becke–Johnson damping and without its three-body term. D4 has one, but its pair terms differ too, since they depend on charges and have other fitted numbers. In the binding between layers, chains or molecules, that difference outweighed the triples in about half of 38 crystals that we compared. For some elements the pairs' strength can change abruptly with the number of neighbours, which put steps of up to 75 meV per atom in the energies of their measured crystals as we scaled the cells. Such steps turned up with Cr, Mn, Fe, Co, Ni, Ge, Mo, Tc, Ru, Pd, In, Sn, W, Re, Tl and Pb, though seldom with some of them."}, "structure": {"cell": {"a": 4.536, "c": 7.184}, "sites": [["Mg", "1a", 0, 0, 0], ["Mg", "2d", "1/3", "2/3", 0.3667], ["Sb", "2d", "1/3", "2/3", 0.7724]], "relaxed_in": "r²SCAN+D3", "starting_structure": "a measured one from the Crystallography Open Database", "before_relaxation": {"space_group": "P-3m1", "cell": {"a": 4.573, "c": 7.229}, "sites": [["Mg", "1a", 0, 0, 0], ["Mg", "2d", "1/3", "2/3", 0.37], ["Sb", "2d", "1/3", "2/3", 0.765]]}}, "values": {"volume_Å3_per_atom": 25.61, "density_g_per_cm3": 4.1, "formation_energy_eV_per_atom": -0.494, "band_gap_eV": 0.57, "least_direct_gap_eV": 1.79, "magnetic_order": "none"}, "measured": ["Measured at an unlisted temperature: a = 4.573 Å and c = 7.229 Å (Zeitschrift für Physikalische Chemie, Abteilung B: Chemie der Elementarprozesse, Aufbau der Materie 21, 138, 1933; COD 1539534). Cells that old were often given in kX units, and so may be 0.2% too short. The relaxed volume is 2.2% smaller. In the measured cell, the relaxed fractional coordinates put every atom within 0.06 Å of its measured place."], "notes_on_the_results": {"notes": ["Relaxed Mg₃Sb₂: space group P-3m1, 5 atoms in the primitive cell, 25.61 Å³ per atom, 4.10 g/cm³", "Neighbours: Mg1 has 6 Sb at 3.09 Å and 6 Mg at 3.71 Å. Mg2 has 4 Sb (3 at 2.80 and 1 at 2.91 Å) and 6 Mg (3 at 3.25 and 3 at 3.71 Å). Sb has 7 Mg (3 at 2.80, 1 at 2.91 and 3 at 3.09 Å).", "Formation energy: −0.494 eV per atom, from hcp Mg (space group P6_3/mmc) and rhombohedral Sb (space group R-3m).", "Magnetism: no moments survive from a start with parallel spins.", "Band gap (r²SCAN+D3): 0.57 eV, indirect, from Γ to K. The least direct gap is 1.79 eV, at M."]}, "run_times": {"this_calculation": ["r²SCAN+D3 single point, 2 runs (5 atoms): 4 s (384 k-points) and 7 s (100 k-points, spin-polarised) on 4 vCPUs (AMD EPYC).", "r²SCAN+D3 relaxation (5 atoms, 196 k-points, 5 steps): 11 s on 4 vCPUs (AMD EPYC).", "r²SCAN+D3 single point with band energies, 3 runs (5 atoms, 240 k-points): from 3 s (bands at 11 k-points) to 8 s (bands at 140 k-points) on 4 vCPUs (AMD EPYC), summing to 15 s.", "s-dftd3, D3 dispersion energies at several volumes (5 atoms): 1 s on 4 vCPUs (Intel Xeon).", "Together these used 2.5 vCPU-minutes."]}}